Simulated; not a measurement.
{"formula": "ZrNi5", "space_group": "F-43m", "property": "sound speeds, the Debye temperature, and rough estimates of the thermal conductivity", "method": {"name": "Christoffel's equation for sound, starting from the crystal as relaxed in vdW-DF2", "program": "VASP 6.6.1", "run_in": "vdW-DF2", "by_quantity": ["Debye temperature, longitudinal speed of sound, transverse speed of sound: vdW-DF2, from the elastic constants"], "in_general": "The elastic constants, from strained cells in the ground state's own method, give the speeds and the Debye temperature. Cahill's model gives the conductivity of a glass, and Slack's formula a rough one for the crystal, with no scattering calculated and the anharmonicity guessed from Poisson's ratio. In our test on 51 measured crystals, with r²SCAN's elastic constants, Slack's was typically off by a factor of 2.6, either way. The ground state's own program gives the stresses. Our own scripts fit the elastic constants to them, and apply the published formulas."}, "values": {"longitudinal_sound_speed_of_a_polycrystal_in_km/s": 5.51, "shear_sound_speed_of_a_polycrystal_in_km/s": 2.9, "Debye_mean_of_the_sound_speeds_in_km/s": 3.24, "highest_sound_speed_in_any_direction_in_km/s": 5.59, "lowest_sound_speed_in_any_direction_in_km/s": 2.74, "acoustic_impedance_of_a_polycrystal_in_MRayl": 43.4, "Debye_temperature_from_the_elastic_constants_in_K": 405, "least_lattice_thermal_conductivity_at_300_K_by_Cahill's_model_in_W/(m_K)": 0.98, "lattice_thermal_conductivity_at_300_K_by_Slack's_formula_in_W/(m_K)": null}, "structure": {"cell": {"a": 6.868}, "sites": [["Zr", "4a", 0, 0, 0], ["Ni", "4c", 0.25, 0.25, 0.25], ["Ni", "16e", 0.6241, 0.6241, 0.6241]], "relaxed_in": "vdW-DF2", "starting_structure": "a calculated one from the Materials Project"}, "notes_on_the_results": {"notes": ["Sound, from the elastic constants by VASP's vdW-DF2: in a polycrystal 5.51 km/s lengthwise and 2.90 in shear, from a bulk modulus of 151 GPa, a shear modulus of 66.3 GPa and a density of 7.89 g/cm³. Its acoustic impedance is 43.4 MRayl.", "The three waves' speeds in km/s are 5.40, 3.01 and 3.01 along a. Over all directions they range from 2.74 to 5.59.", "Debye temperature: 405 K, from a mean speed of 3.24 km/s, which is over the single crystal's directions and weights the slowest waves most.", "Cahill's model gives 0.98 W/(m K) at 300 K for the conductivity that its lattice would have as a glass, which is roughly the least that it could have.", "In vdW-DF2 it is a metal, whose electrons carry and scatter heat, so Slack's estimate is left out."]}, "run_times": {"this_calculation": ["The learned potential PET-OMat, finite-difference Hessian to precondition DFT's relaxation, 3 runs (6 atoms): 10 to 11 s each on 4 vCPUs (Intel Xeon), summing to 32 s.", "VASP, vdW-DF2 relaxation in a fixed cell for the elastic constants, 3 runs (6 atoms, 14×14×14 k-mesh, spin-polarised): from 6.9 min (2 steps) to 39 min (3 steps) on 16 vCPUs, summing to 80 min.", "Together these used 21 vCPU-hours."]}}